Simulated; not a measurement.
{"formula": "Tl2MnTi2S6", "space_group": "C2/m", "property": "refractive index and optical absorption", "method": {"name": "r²SCAN by independent particles, moved to HSE06's gap, without excitons, local fields, phonons or spin–orbit coupling", "program": "dft", "known_error": "We have no test on magnets, and in our tests on 54 other crystals with direct gaps over 1.2 eV, it missed the refractive index measured below the gap by 3% on average."}, "notes": ["HSE06 can hold up moments and open a false gap in a compound that is really a metal, as many with one d electron or a mixed valence are.", "The onsets share the error of HSE06's gap. In our tests on 44 magnetic insulators of 3d metals, HSE06 missed the measured gap, mostly an edge of absorption, by 0.7 eV on average, and was usually too wide.", "Coordinates of k are in the reciprocal axes of the conventional cell.", "The remaining notes are on the crystal's structure and ground state.", "r²SCAN can choose the wrong magnetic order, or give one to a crystal that really has none."], "caution": "Some of these results are doubtful; see the notes after them.", "values": {"refractive_index_at_long_wavelengths": 3.25, "electronic_permittivity": 10.6, "refractive_index_at_589_nm": 3.16, "refractive_index_at_589_nm_by_polarisation": {"at 13° from a": 2.81, "along b": 3.01, "at 28° from c": 3.63}, "birefringence_at_long_wavelengths": 0.232, "birefringence_at_589_nm": 0.827, "abbe_number": null, "onset_of_direct_absorption_at_1_per_μm_eV": 1.34, "onset_above_band_gap_eV": 0.19, "onset_of_direct_absorption_at_10_per_μm_eV": 1.46, "direct_absorption_at_589_nm_per_μm": 16, "efficiency_of_an_ideal_solar_cell_0.5_μm_thick_by_direct_absorption_percent": 27.2}, "structure": {"cell": {"a": 6.193, "b": 10.749, "c": 7.757, "beta": 104.83}, "sites": [["Tl", "4g", 0, 0.1636, 0], ["Mn", "2c", 0, 0, 0.5], ["Ti", "4h", 0, 0.3331, 0.5], ["S", "4i", 0.2887, 0, 0.3174], ["S", "8j", 0.2316, 0.1728, 0.6829]], "relaxed_in": "r²SCAN", "starting_structure": "a calculated one from the Alexandria database"}, "ground_state": {"method": "r²SCAN", "program": "dft", "energy_above_hull_meV_per_atom": 12, "magnetic_order": "ferromagnetic"}, "notes_on_the_results": {"notes": ["Every transition is moved up by 0.81 eV, which makes the least direct gap 1.34 eV, as in HSE06. The band gap in HSE06 is 1.14 eV, and without phonons nothing is absorbed between the two.", "The transition across r²SCAN's least direct gap, at the zone-boundary point k = (0.5, 0.5, 0), is weak: its Kane energy 2|p|²/m is 0.50 eV, as a mean over polarisations. The first transition at that point whose mean Kane energy is 1 eV or more lies 1.97 eV higher.", "Some polarisation reaches 1 per μm at 1.34 eV, and at 1.47 eV all of them do, a spread of 0.13 eV. The first polarisation lies along b and the last perpendicular to the ab plane, 90° apart.", "Up to 8 eV, the mean ε₂, smoothed by 0.1 eV, has peaks of 8.6 at 1.7 eV and 9.8 at 5.1 eV.", "Light of 589 nm lies above the direct gap, so the index there is the real part of a complex one, which we haven't tested and which can change fast with the wavelength. The mean index rises by 0.2443 from 656 to 486 nm, for an Abbe number of 8.9, which doesn't count, since the crystal absorbs at or near those wavelengths.", "Sunlight (AM1.5G) offers 42.9 mA/cm² above the band gap of 1.14 eV, of which a film 500 nm thick on a mirror, with no reflection at its front, absorbs 35.0 by direct transitions. With only the radiative loss of a perfect absorber with that gap, a film's efficiency would be 27.2%. That is as uncertain as the absorption near the edge.", "The shift exceeds the gap that it corrects, so the strength of the absorption near the edge is uncertain. Where that absorption is strong, the index is uncertain too, even at long wavelengths. In a magnet one shift for all transitions is crude, and those within an ion's own shell, which colour many such crystals, are missing. If p, d or f levels of Tl form a band edge, spin–orbit coupling mixes them, which can brighten a weak or forbidden transition, though not one that parity forbids, and can shrink the spread between polarisations.", "The remaining notes are on the crystal's structure and ground state.", "Without a U, the gap in r²SCAN of a compound with moments on an open d shell can be several times too narrow."]}, "run_times": {"this_property": ["HSE06 single point with band energies (11 atoms, 30 k-points, bands at 9 k-points, spin-polarised): 27 s on 16 vCPUs (Intel Xeon).", "r²SCAN single point with independent-particle optics (11 atoms, 192 k-points, 96-point k-mesh for the optics, 115 bands, k·p interpolation between the k-points, spin-polarised): 44 s on 16 vCPUs (Intel Xeon).", "r²SCAN single point with independent-particle optics (11 atoms, 192 k-points, 1 k-point for the optics, 32 empty bands, spin-polarised): 34 s on 16 vCPUs (Intel Xeon).", "Together these used 28 vCPU-minutes."]}}